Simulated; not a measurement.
{"formula": "CdS", "space_group": "P6_3mc", "property": "effective masses", "method": {"name": "r²SCAN+rVV10 without spin–orbit coupling or phonons, as the bare bands' conductivity masses, averaged over each edge's carriers at 300 K", "program": "The DFT code and BoltzTraP2 26.3.1", "known_error": "In our tests against HSE06 with spin–orbit coupling, r²SCAN's mean masses were 8% off for the electrons of 12 semiconductors and 13% off for the holes of nine, which were mostly too light."}, "notes": ["A carrier's mass is the harmonic mean over directions.", "The distance to the next band is the least at one k-point, among the states within 0.1 eV of the edge.", "Spin–orbit coupling splits a degenerate valence top, and can make the holes' density-of-states mass lighter.", "The remaining notes are on the crystal's structure and ground state.", "A crystal with this formula and space group has been made, but this one began from another, predicted structure, and needn't have the same arrangement of atoms.", "The gap in r²SCAN+rVV10 is typically 20 to 30% too narrow, by our tests."], "values": {"electron_mass_mₑ": 0.16, "electron_masses_by_direction_mₑ": {"in the ab plane": 0.17, "along c": 0.16}, "electron_density_of_states_mass_mₑ": 0.16, "effective_density_of_conduction_states_at_300_K_per_cm3": 1.6e+18, "conduction_bottom_at": "Γ", "distance_to_the_next_conduction_band_eV": 1.37, "hole_mass_mₑ": 1.2, "hole_masses_by_direction_mₑ": {"in the ab plane": 1.2, "along c": 1.3}, "hole_density_of_states_mass_mₑ": 2.0, "effective_density_of_valence_states_at_300_K_per_cm3": 7.1e+19, "valence_top_at": "Γ", "distance_to_the_next_valence_band_eV": 0.0}, "measured": ["Measured on CdS (phase not stated): electron mass 0.21 m_e (weighted average over directions).", "Measured on CdS (wurtzite, P63mc): electron mass 0.205 m_e (in the basal plane).", "Measured on CdS (wurtzite, P63mc): electron mass 0.205 m_e (along c).", "Measured on CdS (phase not stated): electron mass 0.2 m_e (isotropic).", "Measured on CdS (wurtzite, P63mc): electron mass 0.21 m_e (300 K).", "Measured on CdS (wurtzite, P63mc): hole mass 0.8 m_e.", "Measured on CdS (wurtzite, P63mc): hole mass 0.7 m_e (in the basal plane, heavy hole).", "Measured on CdS (wurtzite, P63mc): hole mass 0.81 m_e (along c, B valence band).", "Measured on CdS (wurtzite, zincblende): hole mass 0.8 m_e (300 K).", "Measured on CdS (wurtzite, P63mc): hole mass 0.7 m_e (in the basal plane, A valence band).", "Measured on CdS (phase not stated): hole mass 0.8 m_e (weighted average)."], "structure": {"cell": {"a": 4.141, "c": 13.489}, "sites": [["Cd", "2a", 0, 0, 0], ["Cd", "2b", "1/3", "2/3", 0.2502], ["S", "2a", 0, 0, 0.188], ["S", "2b", "1/3", "2/3", 0.4382]], "relaxed_in": "r²SCAN+rVV10", "starting_structure": "a calculated one from the Alexandria database"}, "ground_state": {"method": "r²SCAN+rVV10", "program": "dft", "energy_above_hull_meV_per_atom": 0, "magnetic_order": "none"}, "notes_on_the_results": {"notes": ["Two bands meet at the valence top."]}, "run_times": {"this_property": ["r²SCAN+rVV10 single point with band energies, 4 runs (8 atoms, 72 k-points): from 8 s (bands at 50 k-points) to 14 s (bands at 28 k-points) on 4 vCPUs (AMD EPYC), summing to 43 s.", "r²SCAN+rVV10 single point with band energies, 2 runs (8 atoms, 72 k-points, bands at 320 k-points): 9 to 11 s each on 16 vCPUs (AMD EPYC).", "BoltzTraP2, band interpolation and Boltzmann transport (8 atoms, 8 bands, 220 irreducible k-points): 10 s on 4 vCPUs (AMD EPYC).", "Together these used 8.9 vCPU-minutes."]}}